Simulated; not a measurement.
{"formula": "Ba5Si8O21", "space_group": "C2/c", "property": "pair of antisites", "of": {"defect": "Ba and Si on each other's sites", "charge": 0}, "method": {"name": "r²SCAN supercell, relaxed in a fixed cell", "program": "dft", "known_error": "It wasn't checked against measurement; in our tests larger cells changed it by up to 0.52 eV, and may change it by more where the two atoms aren't neighbours or leave their sites."}, "notes": ["Only the neutral defect was calculated, though in a crystal with a gap a charged one may cost less.", "An element's sites are numbered in the order in which the structure lists them.", "The remaining notes are on the crystal's structure and ground state.", "The gap in r²SCAN is typically 20 to 30% too narrow, by our tests."], "structure": {"cell": {"a": 32.902, "b": 4.706, "c": 13.919, "beta": 98.02}, "sites": [["Ba", "4a", 0, 0, 0], ["Ba", "8f", 0.1119, 0.4835, 0.4445], ["Ba", "8f", 0.2181, 0.02, 0.8836], ["Si", "8f", 0.0494, 0.0774, 0.777], ["Si", "8f", 0.0714, 0.4271, 0.1608], ["Si", "8f", 0.1651, 0.4393, 0.209], ["Si", "8f", 0.193, 0.0592, 0.6012], ["O", "4e", 0, 0.9452, 0.25], ["O", "8f", 0.0435, 0.5032, 0.0624], ["O", "8f", 0.0627, 0.4083, 0.7598], ["O", "8f", 0.0649, 0.0086, 0.3859], ["O", "8f", 0.0676, 0.0921, 0.1896], ["O", "8f", 0.1194, 0.4802, 0.1466], ["O", "8f", 0.1599, -0.0234, 0.0062], ["O", "8f", 0.1677, 0.5139, 0.3204], ["O", "8f", 0.18, 0.1109, 0.1971], ["O", "8f", 0.1957, 0.3882, 0.6458], ["O", "8f", 0.2388, -0.0089, 0.581]], "relaxed_in": "r²SCAN", "starting_structure": "a measured one from the Crystallography Open Database"}, "values": {"energy_to_exchange_two_nearby_atoms_eV": null}, "ground_state": {"method": "r²SCAN", "program": "dft", "energy_above_hull_meV_per_atom": 4, "magnetic_order": "none"}, "notes_on_the_results": {"notes": ["Its energy isn't settled. Of the 82 atoms over 5.1 Å away, it moves 1 by more than the 0.5 Å that is allowed. The largest such move is O's 0.72 Å, so the supercell may be too small for it, or the crystal unstable. In a supercell of 136 atoms that repeats every 9.4 Å, the calculation gave 4.31 eV for the exchange of Ba2–Si2 (3.48 Å). The swap is set against the supercell relaxed without it, which lies 0.06 eV under the undistorted crystal. A lone swap's energy in this crystal may be very different, so nothing here counts as a value. A learned potential (PET-OMat) finds the crystal itself ready to distort, as DFT does, so DFT started from the undistorted crystal. Other minima weren't looked for, and one may be lower."]}, "run_times": {"this_property": ["The learned potential PET-OMat, relaxations of a supercell with an antisite pair (136 atoms, 22 defect positions): 5.0 min on 16 vCPUs (Intel Xeon).", "r²SCAN relaxation in a fixed cell, 23 runs (136 atoms, 4 k-points): from 2.2 min (13 steps) to 8.2 min (42 steps) on 16 vCPUs (AMD EPYC), summing to 96 min.", "r²SCAN single point, 49 runs: from 9 s (68 atoms, 8 k-points) to 94 s (136 atoms, 12 k-points) on 16 vCPUs (AMD EPYC), summing to 56 min.", "Together these used 42 vCPU-hours.", "Its runs, timed or not, include those on the perfect crystal."]}}